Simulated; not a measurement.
{"formula": "YSF", "space_group": "Pnma", "property": "relaxed structure and formation energy", "method": {"name": "r²SCAN", "program": "dft", "known_error": "On oxides and halides in our tests, it missed measured formation enthalpies by 0.07 eV per atom and volumes by 1% on average. Its competing phases and elements may have used any of our builds. Put on one zero, their energies agreed within 0.13 meV per atom in nine of ten, but about one magnetic run in fifty ended in another state."}, "notes": ["The hull is built from a list of measured and predicted phases of these elements, in the same method. Most of those were relaxed by a learned potential and then loosely by DFT, which in a few left the potential's cell as it was.", "In our tests the cohesive energies of 22 transition metals missed by 0.4 eV per atom on average, and a compound carries its elements' errors in proportion.", "The gap in r²SCAN is typically 20 to 30% too narrow, by our tests."], "structure": {"cell": {"a": 11.446, "b": 4.02, "c": 5.347}, "sites": [["Y", "4c", 0.1467, 0.25, 0.0271], ["S", "4c", 0.1803, 0.25, 0.5269], ["F", "4c", 0.446, 0.25, 0.5546]], "relaxed_in": "r²SCAN", "before_relaxation": {"source": "a calculated one from the Open Quantum Materials Database", "space_group": "Pnma", "cell": {"a": 11.043, "b": 4.066, "c": 5.36}, "sites": [["Y", "4c", 0.1513, 0.25, 0.015], ["S", "4c", 0.1719, 0.25, 0.5143], ["F", "4c", 0.4424, 0.25, 0.5258]]}}, "values": {"formation_energy_eV_per_atom": -3.319, "energy_above_hull_meV_per_atom": 30, "cohesive_energy_eV_per_atom": 5.97, "band_gap_eV": 3.53, "gap_is_direct": false, "least_direct_gap_eV": 3.78, "density_g_per_cm3": 3.78, "volume_Å3_per_atom": 20.51, "magnetic_order": "none", "dimensions_of_bonding": 3, "is_polar": false, "nearest_neighbours_Å": {"Y–F": 2.28, "Y–S": 2.7}, "neighbours": {"Y": "3 F (2 at 2.28 and 1 at 2.34 Å) and 4 S (2 at 2.70 and 2 at 2.82 Å)", "S": "4 Y (2 at 2.70 and 2 at 2.82 Å)", "F": "3 Y (2 at 2.28 and 1 at 2.34 Å)"}, "shortest_distances_of_other_pairs_Å": {"Y–Y": 3.92}, "lowest_mixture_of_other_formulas": [{"formula": "Y2S3", "space_group": "Ia-3", "share_of_atoms": 0.556, "formation_energy_eV_per_atom": -2.408, "structure_is_by_analogy": true}, {"formula": "YF3", "space_group": "Pnma", "share_of_atoms": 0.444, "formation_energy_eV_per_atom": -4.486, "structure_is_from": "the Materials Project"}], "energy_above_that_mixture_meV_per_atom": 13}, "measured": ["Measured on YSF (hexagonal β, P63/mmc): density 3.97 g/cm³ (X-ray density).", "Measured on YSF (P63/mmc): volume 19.88 Å³/atom (diffraction).", "Measured on YSF (P63/mmc): volume 19.75 Å³/atom (diffraction)."], "notes_on_the_results": {"notes": ["DFT reaches this structure both by itself and after a learned potential has taken the relaxation's first steps. No distortion of lower symmetry was looked for, except any that an order of spins or orbitals brings, so the crystal may be unstable against one.", "Through its 4 S and 3 F, Y shares edges with 8 Y, and corners with 2 Y.", "The formation energy is relative to hcp Y (ferromagnetic in r²SCAN, unlike the real metal; the moments lower that metal by about 40 meV per Y atom), orthorhombic S₈ and F₂ molecules.", "The crystal lies 30 meV per atom above another structure of this formula, one from the Materials Project in space group P4/nmm. That structure has a formation energy of −3.349 eV per atom and 16.2 Å³ per atom, and is listed with 6 atoms in its primitive cell. On its own mesh of k-points, that structure's gap is 1.8 eV in r²SCAN. The Materials Project or the COD lists a sample in that space group.", "The Y₂S₃ in the mixture lies 9 meV per atom below a measured form, which is in space group P2_1/m (COD 4030479).", "No moments survive from a start with parallel spins.", "The band gap is indirect, from Γ to a point near k = (0, 0.33, 0). The least direct gap lies at Γ. Here k is in the reciprocal axes of the conventional cell."]}, "run_times": {"relaxation_and_ground_state": ["The learned potential PET-MAD, first guess at the structure, which DFT may not use (12 atoms): 16 s on 4 vCPUs (AMD EPYC).", "r²SCAN single point, 3 runs (12 atoms): from 11 s (40 k-points, spin-polarised) to 13 s (180 k-points) on 4 vCPUs (AMD EPYC), summing to 37 s.", "r²SCAN relaxation, 2 runs (12 atoms): 11 s (24 k-points, 6 steps) and 12 s (40 k-points, 5 steps) on 4 vCPUs (AMD EPYC).", "r²SCAN single point with band energies (12 atoms, 40 k-points, bands at 81 k-points): 9 s on 16 vCPUs (AMD EPYC).", "r²SCAN single point with band energies (12 atoms, 40 k-points, bands at 12 k-points): 9 s on 4 vCPUs (AMD EPYC).", "Together these used 8.1 vCPU-minutes."]}}